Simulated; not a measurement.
{"formula": "InCrSe3", "space_group": "Cmc2_1", "property": "band gap and magnetic moments under pressure", "method": {"name": "r²SCAN+rVV10, from cells of slightly less and more volume with the shape and atoms relaxed, at 0 K", "program": "dft", "known_error": "In our tests of r²SCAN on nine mostly stiff crystals without moments, the gap's dE/d ln V was on average 1.0 eV from the measured one and its dE/dP 7 meV per GPa, though a soft crystal's error per GPa can be many times that, and those tests say nothing of a magnet's slopes."}, "notes": ["Its molecules, chains or layers are only weakly bound to one another, so the modulus, and any slope per GPa, is rough.", "The remaining notes are on the crystal's structure and ground state.", "Without a U, the gap in r²SCAN+rVV10 of a compound with moments on an open d shell can be several times too narrow.", "r²SCAN+rVV10 can choose the wrong magnetic order, or give one to a crystal that really has none."], "structure": {"cell": {"a": 3.905, "b": 18.91, "c": 6.428}, "sites": [["In", "4a", 0, 0.1209, 0], ["Cr", "4a", 0, 0.3282, 0.0549], ["Se", "4a", 0, 0.1052, 0.3914], ["Se", "4a", 0, 0.2345, 0.7572], ["Se", "4a", 0, 0.4363, 0.2997]], "relaxed_in": "r²SCAN+rVV10", "starting_structure": "a calculated one from the Alexandria database"}, "values": {"gap_slope_with_pressure_meV_per_GPa": -69.0, "gap_slope_with_log_volume_eV": 2.34, "least_direct_gap_slope_with_log_volume_eV": 1.78, "log_moment_slope_with_log_volume": 0.25, "hydrostatic_bulk_modulus_GPa": 34.0}, "ground_state": {"method": "r²SCAN+rVV10", "program": "dft", "energy_above_hull_meV_per_atom": 33, "band_gap_eV": 0.82, "magnetic_order": "antiferromagnetic"}, "notes_on_the_results": {"notes": ["With 2% less and more volume (steps of 0.02 in ln V), and the shape and atoms relaxed, in the same magnetic order, the pressure changes by +0.75 and −0.61 GPa, which is a bulk modulus of 34.0 GPa. Each 1% of volume changes a by 0.15%, b by 0.73% and c by 0.13%.", "The r²SCAN+rVV10 gap changes by −46 meV when squeezed and by +47 meV when stretched, so dE/d ln V is 2.34 eV and dE/dP is −69.0 meV per GPa.", "The least direct gap changes by −33 meV when squeezed and by +38 meV when stretched, so its dE/d ln V is 1.78 eV and its dE/dP is −52.4 meV per GPa.", "The integral of the spin density's size, which is 0.74 μB per atom, changes by −0.53% when squeezed and by +0.48% when stretched, so d ln m/d ln V is 0.25."]}, "run_times": {"this_property": ["r²SCAN+rVV10 relaxation in a fixed cell, 7 runs (20 atoms, 80 k-points, spin-polarised): from 39 s (4 steps) to 2.5 min (6 steps) on 16 vCPUs, summing to 13 min.", "r²SCAN+rVV10 single point with band energies, 3 runs (20 atoms, 80 k-points, bands at 37 k-points, spin-polarised): 40 s to 2.1 min each on 16 vCPUs, summing to 4.1 min.", "Together these used 4.4 vCPU-hours."]}}